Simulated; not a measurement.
{"formula": "Y3Ge3Si2", "space_group": "P-62m", "property": "plasma frequency and Fermi velocity", "method": {"name": "r²SCAN", "program": "The DFT code and BoltzTraP2 26.3.1", "known_error": "In our tests on 28 metals, its plasma frequencies missed the measured ones by 13% in the median and were mostly too high, most of all in the magnets Fe and FeSn, at 1.7 and 2.6 times the measured."}, "notes": ["BoltzTraP2 interpolated the bands from 640 irreducible k-points. The sums over the Fermi surface are at 300 K, without spin–orbit coupling. The plasma frequency is Drude's, unscreened. All electrons are taken to have one mean free path λ, which isn't calculated. Correlations that make electrons heavier are left out."], "structure": {"cell": {"a": 6.812, "c": 4.151}, "sites": [["Y", "3f", 0.3553, 0, 0], ["Ge", "3g", 0.7203, 0, 0.5], ["Si", "2d", "1/3", "2/3", 0.5]], "relaxed_in": "r²SCAN", "starting_structure": "a calculated one, made by putting other elements into a structure from the Materials Project or the Crystallography Open Database and relaxing it with the learned potential PET-OMat"}, "values": {"plasma_frequency_eV": 3.57, "rms_fermi_velocity_1e5_m_per_s": 4.69, "resistivity_times_mean_free_path_1e-16_ohm_m2": 19.8, "lowest_plasma_frequency_eV": 3.5, "highest_plasma_frequency_eV": 3.69, "resistivity_times_mean_free_path_along_best_axis_1e-16_ohm_m2": 17.4, "resistivity_times_mean_free_path_along_worst_axis_1e-16_ohm_m2": 21.2}, "ground_state": {"method": "r²SCAN", "program": "dft", "energy_above_hull_meV_per_atom": 10, "magnetic_order": "none"}, "notes_on_the_results": {"notes": ["The plasma frequency is 3.50 eV in the ab plane and 3.69 along c, with a root mean square of 3.57. On their own k-mesh, these sums have 0.46 states per eV and atom at the Fermi level.", "The resistivity times λ is 21.2 × 10⁻¹⁶ Ω m² in the ab plane and 17.4 along c, with a harmonic mean of 19.8."]}, "run_times": {"this_property": ["r²SCAN single point with band energies, 2 runs (8 atoms, 360 k-points): 14 s (bands at 48 k-points) and 17 s (bands at 126 k-points) on 4 vCPUs (AMD EPYC).", "r²SCAN single point with band energies, 5 runs (8 atoms, 360 k-points): from 11 s (bands at 288 k-points) to 19 s (bands at 640 k-points) on 16 vCPUs (AMD EPYC), summing to 70 s.", "BoltzTraP2, band interpolation and Boltzmann transport, 4 runs (8 atoms, 5 bands): from 5 s (48 irreducible k-points) to 10 s (640 irreducible k-points) on 4 vCPUs (AMD EPYC), summing to 31 s.", "Together these used 23 vCPU-minutes."]}}